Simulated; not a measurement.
{"formula": "Ca3SiO", "space_group": "Pnma", "property": "vacancy", "of": {"defect": "Ca vacancy", "site": ["Ca", "4c", -0.0016, 0.25, 0.035], "charge": 0}, "method": {"name": "r²SCAN supercell, relaxed in a fixed cell", "program": "dft", "known_error": "In 25 pure metals the vacancy's energy was 0.3 eV from the measured one on average and up to 1.1 eV off, and five vacancies other than O's in compounds with a gap were 0.2 to 1.1 eV too low; no alloy or metallic compound was checked, and of magnetic compounds only two oxides, whose O vacancies were 0.3 and 0.9 eV too high."}, "notes": ["It is in a supercell of 80 atoms that repeats every 13.3 Å.", "In the compound the chemical potential of Ca is at most its element's, and wherever it is lower, the vacancy costs less by as much.", "This functional tends to spread holes that may really be localised, with a distortion and a deep level, and no starting structure was made to localise one.", "Only the neutral defect was calculated, though in a crystal with a gap a charged one may cost less.", "An element's sites are numbered in the order in which the structure lists them."], "caution": "Some of these results are doubtful; see the notes after them.", "structure": {"cell": {"a": 6.638, "b": 9.396, "c": 6.656}, "sites": [["Ca", "4c", -0.0016, 0.25, 0.035], ["Ca", "8d", 0.2366, 0.5177, 0.2634], ["Si", "4c", 0.0055, 0.25, 0.5009], ["O", "4a", 0, 0, 0]], "relaxed_in": "r²SCAN", "starting_structure": "a measured one from the Crystallography Open Database"}, "values": {"formation_energy_with_its_atom_put_in_its_element_eV": 1.62, "the_same_with_no_atom_moved_eV": 2.91, "element_as": "fcc Ca (space group Fm-3m)", "change_of_net_moment_muB": 0.0}, "ground_state": {"method": "r²SCAN", "program": "dft", "energy_above_hull_meV_per_atom": 0, "magnetic_order": "none"}, "notes_on_the_results": {"notes": ["Of the sites that DFT relaxed, the cheapest is Ca1.", "Relaxing moves the nearest atoms: 2 O by 0.06 Å outwards on average.", "The crystal's gap in r²SCAN is 0.33 eV, and the vacancy leaves 2.0 holes in the valence band or near it. Electrons or holes crowd the band of so small a cell, and an estimate of that, 0.56 eV, has been taken off the energy. Even so, the vacancy's energy can lie 0.5 eV from a lone one's.", "A learned potential (PET-OMat) gave DFT its first guesses, and found no other low minimum by pushing the atoms around this vacancy. From the undistorted crystal, DFT reached the same energy. Also relaxed: Ca2, at the same energy (its largest move is Ca's 0.41 Å).", "The remaining notes are on the crystal's structure and ground state.", "In r²SCAN, a gap as narrow as this crystal's is often half the real one, or less."]}, "run_times": {"this_property": ["The learned potential PET-OMat, relaxations of a supercell with a vacancy (79 atoms, 2 defect positions): 62 s on 16 vCPUs (AMD EPYC).", "r²SCAN relaxation in a fixed cell, 5 runs (8 k-points): from 57 s to 86 s (both of those: 79 atoms, 5 steps) on 16 vCPUs (AMD EPYC), summing to 6.1 min.", "r²SCAN single point, 12 runs (79 atoms): from 29 s (8 k-points) to 1.8 min (3×3×3 k-mesh) on 16 vCPUs (AMD EPYC), summing to 14 min.", "r²SCAN single point, 2 runs (20 atoms): 15 s (32 k-points) and 29 s (108 k-points) on 4 vCPUs (AMD EPYC).", "Together these used 5.6 vCPU-hours.", "Its runs, timed or not, include those on the perfect crystal, but not any shared ones behind its element's energy."]}}